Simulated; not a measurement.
{"formula": "Co5Al", "space_group": "Cmmm", "property": "magnetic ground state among collinear orders", "method": {"name": "r²SCAN", "program": "dft", "known_error": "On metals of V to Ni other than oxides and halides in our tests, it told rightly whether a magnet has a net moment or is an antiferromagnet in 82 of 96, made strong magnets' net moments 14% too large on average, and gave moments to 13 of 22 that have no magnetic order. Its competing phases and elements may have used one too. Put on one zero, their energies agreed within 0.13 meV per atom in nine of ten, but about one magnetic run in fifty ended in another state."}, "notes": ["The moments are spins alone, and a site's is that within a sphere whose radius is about 0.4 of its atom's shortest bond.", "A label such as Co1 counts that element's sites, in the structure's order.", "Moments that are too large can reverse the polarisation's sign, as they do in iron.", "r²SCAN puts the magnetic metals Cr, Fe and Co too low in energy beside many of their compounds, so one that has been made can seem unstable, most of all where that element is among its competing phases.", "In our tests r²SCAN made most magnetic metals' net moments too large, a few by over half. A weak moment can be several times too large, and even a large one may not be real."], "caution": "Some of these results are doubtful; see the notes after them.", "structure": {"cell": {"a": 3.573, "b": 10.508, "c": 3.594}, "sites": [["Co", "2a", 0, 0, 0], ["Co", "4i", 0, 0.3298, 0], ["Co", "4j", 0, 0.1721, 0.5], ["Al", "2c", 0.5, 0, 0.5]], "relaxed_in": "r²SCAN", "starting_structure": "a calculated one from the Alexandria database"}, "values": {"magnetic_order": "ferromagnetic", "kind_of_order_is_decided_in_this_method": true, "net_moment_μB_per_formula_unit": 8.23, "magnetisation_T": 1.42, "site_moments_μB": {"Co1": 1.7, "Co2": 1.75, "Co3": 1.81, "Al": -0.08}, "spin_polarisation_at_fermi_level_percent": -50, "list_of_orders": [{"order": "parallel spins", "energy_meV_per_magnetic_atom": 0}, {"order": "spins opposed in none of the Co3–Co3 pairs at 2.42 Å, none of the Co2–Co3 pairs at 2.44 Å, none of the Co2–Co2 pairs at 2.45 Å and half of the Co1–Co2 pairs at 2.53 Å", "energy_meV_per_magnetic_atom": 67}, {"order": "spins opposed in none of the Co3–Co3 pairs at 2.42 Å, none of the Co2–Co3 pairs at 2.44 Å, none of the Co2–Co2 pairs at 2.45 Å and all of the Co1–Co2 pairs at 2.53 Å", "energy_meV_per_magnetic_atom": 120}, {"order": "spins opposed in all of the Co3–Co3 pairs at 2.42 Å, all of the Co2–Co3 pairs at 2.44 Å, all of the Co2–Co2 pairs at 2.45 Å and none of the Co1–Co2 pairs at 2.53 Å", "energy_meV_per_magnetic_atom": 170}]}, "ground_state": {"method": "r²SCAN", "program": "dft", "energy_above_hull_meV_per_atom": 73}, "notes_on_the_results": {"notes": ["By their coarse meshes of k-points, the list's energies can be several meV off.", "The polarisation is averaged over about 0.1 eV, and is negative since it favours the minority spin.", "This is the lowest state found from 28 collinear starts. The list's distances and energies, per Co, are from rougher runs with fewer k-points, on the structure relaxed from parallel spins. With the two compared states relaxed and with the full k-points, the best other state lies 62 meV per Co higher. The list leaves out further states, from +148 up."]}}